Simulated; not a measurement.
{"what": "The least recoil energy that knocks H off a surface, as in sputtering and in the ion step of plasma atomic layer etching", "surface": "AlN(0001), with NH₂ on three in four of the top Al atoms and NH₃ on the rest", "kick": "It's given to the H atom, along the outward normal.", "series": "Other records change the material, its ending, the modifier, its coverage, the kicked atoms or the angle.", "method": "Born–Oppenheimer molecular dynamics in plane-wave PAW DFT, with r²SCAN in VASP, a cutoff of 400 eV and no dipole correction. It has Γ alone, Gaussian smearing of 0.08 eV, whose free energy it follows, and the PAW files Al, H and N.", "search": "The kicked atoms are given one common velocity, and the rest start still, at 0 K. Velocity Verlet moves them on VASP's forces, with no thermostat and a time step that keeps each move under about 0.1 Å. As bonds stretch, the electrons are solved again from spin-polarised starts, and a lower state is taken. A trial near the threshold then goes back to about where that state became the lower. The energy that it still gains is added to the outward motion of the kicked atoms and their ligands. A trial ends once the leading atom has turned back, or has come clear, with whatever it carries, by 2.5 Å more than the covalent radii's sum and at least 4 Å, or by 0.8 Å less once it's over the whole slab and pulled by under 0.2 eV/Å. One that does neither in 1.6 ps or 700 steps, or that nears the slab's next image, counts as not leaving. One that is clear counts as leaving if it has energy to spare. That is its kinetic energy along the normal, less the binding that remains and the numerical drift of the total energy, of which a hot molecule, or one with atoms that weren't kicked, is charged only its rise's share. The binding comes from the slab and the fragment calculated apart, each neutral and as it stands. Kicks are tried until one that takes it off and one that doesn't lie within 6%. That assumes that a stronger kick never does less, which can fail where the atom runs into others or can take them with it. Where that seemed likely, a weaker kick was tried too.", "limits": "This is one site and one direction, and counts only the first flight. What leaves is taken to be neutral, and the electrons stay in their lowest state that was found. Their total spin is free to change, which a real flight may be too quick for, and would then cost more. There are no vibrations, which would spread the threshold, and no spin–orbit coupling, which would lower it for a heavy open-shell atom. It isn't the ion energy at which sputtering begins, since an ion passes on only part of its energy, and that has to be turned outwards.", "check_against_measurements": "Three thresholds in r²SCAN were checked against electron-beam damage. A threshold's largest part is the energy to free an atom, which was checked by 24 elements' cohesive energies, without zero-point or spin–orbit terms. In r²SCAN those are a mean of 0.36 eV (6%) off, and the differences between elements 0.51 eV (25%), of which 94% have the right sign. The three thresholds meet the marks that were set beforehand, and those differences miss theirs, of 20%. Neither check has a surface of this sort, so it's unchecked.", "slab": "Al₄₈H₃₆N₆₀, over 100 Å². The slab was cut from the bulk crystal, with 4 bilayers, and H on three in four of the back's N atoms, which fills its bands. The lowest 2 bilayers and those H are held. The best arrangements from annealing with the learned potential PET-MAD-S were at most 0.01 eV lower in DFT. The slab is undoped, so the field of the crystal's spontaneous polarisation isn't screened by carriers. Its lowest empty level lies at its back, which narrows its gap and can take an adsorbate's electron. Its lattice is r²SCAN+rVV10's, from our DFT code. Its free atoms were relaxed in r²SCAN in VASP, to a largest force of 0.03 eV/Å.", "threshold_in_r²SCAN": {"eV": 5.59, "between_eV": [5.438, 5.737], "found": "as the middle of those two kicks, to within 2.7%", "the_H_leaves_just_above_it_as": "H", "ratio_to_the_frozen_removal_energy": 1.13}, "the_kicked_atoms": {"about": "In r²SCAN, before the kick. Bonds are judged by distance, up to 1.25 times the covalent radii's sum, but none is counted between a compound's cations, and only one for an H on a non-metal. Bader's charges scatter by about 0.1 e between like atoms.", "kicked_mass_Da": 1.0, "depth_of_the_H_under_the_highest_atom_Å": 0.0, "bonds_to_the_rest_Å": {"H–N": [1.01]}, "Bader_charges_e": {"the_kicked_H": 0.43, "mean_of_the_atoms_that_hold_it": {"N": -1.6}}, "the_slab's_gap_on_these_k_points_eV": 3.3}, "frozen_removal_energy": {"about": "The energy to take the kicked atoms far away with every atom frozen, theirs and the slab's, as single points on the r²SCAN structure. The slab and the free atoms are each neutral, and each the lowest that a few starting spins led to. The other methods start from r²SCAN's electronic states, and only rVV10 has long-range dispersion. Nothing relaxes, so it's more than a desorption energy.", "eV": {"r²SCAN": 4.96, "r²SCAN+rVV10": 4.99, "PBEsol": 5.25, "RPBE": 4.81, "HSE06": 5.02}, "the_methods": "agree that it costs energy", "spread_eV": 0.44, "spread_%_of_r²SCAN's": 8.9, "moments_in_r²SCAN_μB": {"free H": 1, "the slab that is left": 1.0}}, "trials_in_r²SCAN": [{"kick_eV": 5.438, "outcome": "the H turned back", "after_fs": 22, "steps_calculated": 35, "highest_rise_Å": 1.64, "gained_by_changes_of_spin_state_eV": 0.01, "drift_of_the_total_energy_%_of_the_kick": 0.4}, {"kick_eV": 5.737, "outcome": "H leaves", "after_fs": 28, "steps_calculated": 49, "highest_rise_Å": 3.01, "kinetic_energy_along_the_normal_eV": 0.22, "binding_that_remains_eV": 0.02, "spare_eV": 0.18, "gained_by_changes_of_spin_state_eV": 0.02, "drift_of_the_total_energy_%_of_the_kick": 0.4}, {"kick_eV": 7.251, "outcome": "H leaves", "after_fs": 12, "steps_calculated": 37, "highest_rise_Å": 2.83, "kinetic_energy_along_the_normal_eV": 1.93, "binding_that_remains_eV": 0.03, "spare_eV": 1.88, "gained_by_changes_of_spin_state_eV": 0.01, "drift_of_the_total_energy_%_of_the_kick": 0.2}], "the_slowest_flight_that_left": {"about": "In r²SCAN, after the kick of 5.737 eV. The rise, the kinetic energy and the pull are along the normal, for the centre of mass of the kicked atoms with any ligands that hung on them, less any that have broken away. Their moment is that within the PAW spheres, which hold only part of it.", "columns": ["fs", "rise_Å", "kinetic_energy_eV", "the_cell's_potential_energy_eV", "pull_back_eV_per_Å", "moment_μB"], "rows": [[1.71, 0.53, 4.07, 1.6, 4.86, 0.0], [3.93, 1.04, 1.68, 3.67, 4.27, 0.0], [7.95, 1.55, 0.47, 4.68, 0.99, 0.31], [14.23, 2.05, 0.28, 4.94, 0.12, 0.36], [21.11, 2.54, 0.24, 5.08, 0.06, 0.38], [28.25, 3.01, 0.22, 5.08, 0.03, 0.38]], "hardest_pull_eV_per_Å": 4.94, "at_a_rise_of_Å": 0.62, "as_H_comes_clear": {"angle_from_the_normal_deg": 49, "kinetic_energy_of_its_sideways_motion_eV": 0.3, "kinetic_energy_of_the_slab_eV": 0.15, "largest_move_of_an_atom_of_the_slab_Å": 0.51}}, "least_energy_of_a_particle_that_could_give_the_kick": {"about": "By the kinematics of one elastic head-on collision, from the r²SCAN threshold. They hold only for one direct hit from behind the atom, as by an electron that has crossed a thin foil, and aren't thresholds for a plasma's ions.", "an_ion_eV": {"He": 8.69, "Ne": 30.8, "Ar": 58.2, "Kr": 119.0, "Xe": 185.0}, "an_electron_keV": 2.56}, "tests_of_the_method": {"The frozen removal energy in r²SCAN on a shifted 2×2 mesh": {"eV": 4.97, "difference_eV": 0.0, "difference_%": 0.1}}, "structure": {"about": "In Å, with atoms counted from 0.", "cell": [[10.752, 0.0, 0.0], [-5.376, 9.311, 0.0], [0.0, 0.0, 25.5]], "symbols": ["N", "N", "N", "N", "N", "N", "N", "N", "N", "N", "N", "N", "Al", "Al", "Al", "Al", "Al", "Al", "Al", "Al", "Al", "Al", "Al", "Al", "N", "N", "N", "N", "N", "N", "N", "N", "N", "N", "N", "N", "Al", "Al", "Al", "Al", "Al", "Al", "Al", "Al", "Al", "Al", "Al", "Al", "N", "N", "N", "N", "N", "N", "N", "N", "N", "N", "N", "N", "Al", "Al", "Al", "Al", "Al", "Al", "Al", "Al", "Al", "Al", "Al", "Al", "N", "N", "N", "N", "N", "N", "N", "N", "N", "N", "N", "N", "Al", "Al", "Al", "Al", "Al", "Al", "Al", "Al", "Al", "Al", "Al", "Al", "H", "H", "H", "H", "H", "H", "H", "H", "H", "N", "H", "H", "H", "N", "H", "H", "N", "H", "H", "N", "H", "H", "N", "H", "H", "N", "H", "H", "H", "N", "H", "H", "N", "H", "H", "H", "N", "H", "H", "N", "H", "H", "N", "H", "H", "N", "H", "H"], "positions": [[-0.896, 4.656, 3.023], [-0.897, 7.76, 3.023], [-3.583, 9.31, 3.023], [1.793, 3.106, 3.022], [1.793, 6.206, 3.022], [4.48, 1.552, 3.023], [4.478, 4.656, 3.022], [4.48, 7.759, 3.023], [7.169, 0.002, 3.022], [7.169, 3.103, 3.022], [-3.583, 6.209, 3.023], [9.854, 1.552, 3.022], [-1.755, 6.144, 3.587], [3.621, 0.063, 3.587], [0.896, 1.552, 3.617], [0.823, 4.656, 3.587], [0.896, 7.76, 3.617], [3.62, 3.04, 3.587], [3.62, 6.271, 3.587], [3.621, 9.248, 3.587], [6.199, 1.552, 3.587], [6.272, 4.656, 3.617], [6.199, 7.759, 3.587], [-1.755, 3.167, 3.587], [-1.792, 6.208, 5.482], [3.584, 0.0, 5.482], [0.896, 1.552, 5.482], [0.896, 4.656, 5.482], [0.896, 7.759, 5.482], [3.584, 3.104, 5.482], [3.584, 6.208, 5.482], [8.96, 0.0, 5.482], [6.272, 1.552, 5.482], [6.272, 4.656, 5.482], [-4.48, 7.759, 5.482], [-1.792, 3.104, 5.482], [-0.896, 4.656, 6.07], [-0.896, 7.759, 6.07], [1.792, 0.0, 6.07], [1.792, 3.104, 6.07], [1.792, 6.208, 6.07], [4.48, 1.552, 6.07], [4.48, 4.656, 6.07], [4.48, 7.759, 6.07], [7.168, 0.0, 6.07], [7.168, 3.104, 6.07], [-3.584, 6.208, 6.07], [-0.896, 1.552, 6.07], [-0.895, 4.654, 7.961], [-0.889, 7.757, 7.949], [1.79, 0.007, 7.949], [1.787, 3.103, 7.955], [1.794, 6.212, 7.955], [4.48, 1.554, 7.961], [4.483, 4.652, 7.955], [4.478, 7.759, 7.961], [1.788, 9.31, 7.956], [7.168, 3.108, 7.956], [7.162, 6.203, 7.949], [-0.892, 1.549, 7.956], [-1.798, 6.212, 8.554], [-1.793, 9.304, 8.554], [0.895, 1.554, 8.584], [0.903, 4.661, 8.568], [0.898, 7.759, 8.584], [3.576, 3.107, 8.568], [3.585, 6.199, 8.568], [8.954, 0.003, 8.568], [6.278, 1.556, 8.568], [6.271, 4.654, 8.584], [-4.473, 7.762, 8.554], [8.96, 3.097, 8.568], [-1.805, 6.212, 10.432], [-1.79, 9.298, 10.432], [0.896, 1.554, 10.466], [0.902, 4.675, 10.457], [0.897, 7.758, 10.466], [3.564, 3.099, 10.457], [3.598, 6.193, 10.456], [3.572, 9.308, 10.456], [6.275, 1.564, 10.456], [6.271, 4.655, 10.466], [-4.47, 7.768, 10.432], [-1.783, 3.095, 10.456], [-0.9, 4.665, 10.973], [-0.897, 7.749, 11.064], [1.801, 0.004, 11.064], [1.768, 3.11, 11.086], [1.81, 6.225, 11.086], [4.473, 1.544, 10.973], [4.486, 4.632, 11.085], [4.49, 7.758, 10.972], [7.154, 0.004, 11.09], [7.179, 3.113, 11.09], [7.159, 6.214, 11.064], [9.859, 1.538, 11.09], [-0.885, 7.759, 2.0], [1.787, 0.009, 2.0], [1.786, 3.095, 2.0], [1.787, 6.216, 2.0], [4.49, 4.656, 2.0], [1.787, 9.303, 2.0], [7.163, 3.113, 2.0], [7.163, 6.199, 2.0], [-0.886, 1.552, 2.0], [-0.942, 4.752, 12.904], [-0.872, 5.763, 13.175], [-1.846, 4.36, 13.213], [-0.163, 4.192, 13.273], [-0.852, 7.636, 12.929], [-0.023, 8.149, 13.241], [-1.62, 8.108, 13.401], [1.877, 0.102, 12.929], [-3.527, 8.513, 13.403], [1.019, 0.567, 13.24], [1.576, 3.164, 12.931], [1.888, 2.39, 13.51], [1.786, 4.036, 13.404], [1.949, 6.366, 12.932], [1.121, 6.491, 13.505], [2.592, 5.745, 13.411], [4.419, 1.467, 12.904], [4.514, 2.423, 13.271], [3.509, 1.022, 13.175], [5.21, 0.882, 13.215], [4.534, 4.438, 12.931], [3.669, 4.188, 13.398], [5.044, 5.098, 13.51], [4.584, 7.749, 12.904], [3.709, 7.353, 13.27], [5.425, 7.183, 13.174], [4.696, 8.727, 13.215], [7.0, 0.057, 12.937], [1.983, 8.586, 13.474], [7.173, 0.93, 13.421], [7.298, 3.223, 12.937], [6.437, 3.31, 13.469], [7.961, 2.637, 13.429], [7.035, 6.231, 12.929], [7.063, 5.257, 13.243], [-2.925, 6.661, 13.403], [9.891, 1.379, 12.937], [-0.358, 2.082, 13.471], [9.049, 1.096, 13.425]], "held_atoms": [0, 1, 2, 3, 4, 5, 6, 7, 8, 9, 10, 11, 12, 13, 14, 15, 16, 17, 18, 19, 20, 21, 22, 23, 24, 25, 26, 27, 28, 29, 30, 31, 32, 33, 34, 35, 36, 37, 38, 39, 40, 41, 42, 43, 44, 45, 46, 47, 96, 97, 98, 99, 100, 101, 102, 103, 104], "kicked_atoms": [116], "direction_of_the_kick": [0, 0, 1], "moves_of_over_0.2_Å_by_the_end_of_the_trial_at_5.737_eV": {"H 108": [-0.07, 0.05, 0.19], "H 114": [0.41, 0.27, 0.13], "N 115": [0.0, -0.04, 0.25], "H 116": [-0.67, 1.94, 3.01], "H 142": [0.19, -0.23, 0.04]}}, "run_times": ["r²SCAN relaxation in VASP (144 atoms): 316 s on 32 vCPUs (AMD EPYC).", "single point in VASP (r²SCAN), 6 runs (143 to 144 atoms): 96 to 369 s each on 32 vCPUs (AMD EPYC, Intel Xeon).", "single points of a free atom or molecule in VASP, in several spin states (r²SCAN) (1 atoms): 19 s on 16 vCPUs (Intel Xeon).", "a leg of a r²SCAN trajectory in VASP, 3 runs (144 atoms): 1,099 to 2,440 s each on 32 vCPUs (AMD EPYC, Intel Xeon).", "single points in VASP (r²SCAN, r²SCAN+rVV10, PBEsol, RPBE), 2 runs (143 to 144 atoms): 96 to 236 s each on 32 vCPUs (AMD EPYC, Intel Xeon).", "single points of a free atom or molecule in VASP, in several spin states (r²SCAN, r²SCAN+rVV10, PBEsol, RPBE) (1 atoms): 44 s on 16 vCPUs (Intel Xeon).", "r²SCAN single point in VASP, with Bader's charges by critic2 (144 atoms): 103 s on 32 vCPUs (Intel Xeon).", "single points in VASP (r²SCAN, HSE06), 2 runs (143 to 144 atoms): 376 to 614 s each on 32 vCPUs (AMD EPYC).", "single points of a free atom or molecule in VASP, in several spin states (r²SCAN, HSE06) (1 atoms): 64 s on 16 vCPUs (AMD EPYC)."]}